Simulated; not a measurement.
{"formula": "LaCuSnS3", "space_group": "P2_1/m", "property": "effective masses", "method": {"name": "r²SCAN without spin–orbit coupling or phonons, as the bare bands' conductivity masses, averaged over each edge's carriers at 300 K", "program": "The DFT code and BoltzTraP2 26.3.1"}, "notes": ["A carrier's mass is the harmonic mean over directions.", "The distance to the next band is the least at one k-point, among the states within 0.1 eV of the edge.", "Values are capped at 50 mₑ. A heavier mass is only rough, and the interpolation's noise can make it far too light.", "Coordinates of k are in the reciprocal axes of the conventional cell.", "The remaining notes are on the crystal's structure and ground state.", "r²SCAN puts Cu's and Ag's filled d levels too high, so such a compound's gap is typically 0.6 to 1.1 eV too narrow, and can close."], "caution": "Some of these results are doubtful; see the notes after them.", "structure": {"cell": {"a": 8.456, "b": 4.013, "c": 8.583, "beta": 99.42}, "sites": [["La", "2e", 0.1612, 0.25, 0.1914], ["Cu", "2e", 0.5839, 0.25, 0.5761], ["Sn", "2e", 0.6672, 0.25, 0.2013], ["S", "2e", 0.0912, 0.25, 0.8424], ["S", "2e", 0.3029, 0.25, 0.5063], ["S", "2e", 0.608, 0.25, 0.8624]], "relaxed_in": "r²SCAN", "starting_structure": "a calculated one from the Open Quantum Materials Database"}, "values": {"electron_mass_mₑ": 0.8, "electron_masses_by_direction_mₑ": {"along b": 0.47, "along a": 0.77, "normal to the ab plane": 3.2}, "electron_density_of_states_mass_mₑ": 1.0, "effective_density_of_conduction_states_at_300_K_per_cm3": 2.5e+19, "conduction_bottom_at": "Γ", "distance_to_the_next_conduction_band_eV": 0.24, "hole_mass_mₑ": 1.8, "hole_masses_by_direction_mₑ": {"along b": 0.63, "along a": 28, "normal to the ab plane": "over 50"}, "hole_density_of_states_mass_mₑ": 4.7, "effective_density_of_valence_states_at_300_K_per_cm3": 2.6e+20, "valence_top_at": "zone-boundary point k = (0, 0, 0.5)", "distance_to_the_next_valence_band_eV": 0.13}, "ground_state": {"method": "r²SCAN", "program": "dft", "energy_above_hull_meV_per_atom": 130, "magnetic_order": "none"}, "notes_on_the_results": {"notes": ["The valence band comes within 0.02 eV of its top at Γ too.", "Holes, whose edge lies at the zone-boundary point k = (0, 0, 0.5): 0.63 mₑ along b, 28.5 along a and 390 normal to the ab plane, with a harmonic mean of 1.83. Their band comes within 0.02 eV of that edge at Γ, where the gap counts as direct. Their density-of-states mass, with all bands and valleys, is 4.74 mₑ. At the edge's own wavevector, the next band lies 0.23 eV lower. Among the states within 0.1 eV of the edge, that vertical distance falls to about 0.13 eV.", "The gap of these bands, 0.92 eV, is well under HSE06's with spin–orbit coupling, 1.53, so their edges may be other states than the real ones, or have other shapes.", "The remaining notes are on the crystal's structure and ground state.", "The crystal's relaxation moved far from the starting structure."], "on_the_method": {"known_error": "These bands' gap is far from HSE06's, which our tests don't cover, and a light band's mass can then be off by a factor of two or more."}}, "run_times": {"this_property": ["r²SCAN single point with band energies, 5 runs (12 atoms, 72 k-points): from 7 s (bands at 231 k-points) to 28 s (bands at 320 k-points) on 16 vCPUs, summing to 1.7 min.", "r²SCAN single point with band energies (12 atoms, 72 k-points, bands at 1 k-point): 17 s on 4 vCPUs (Intel Xeon).", "BoltzTraP2, band interpolation and Boltzmann transport (12 atoms, 4 bands, 523 irreducible k-points): 6 s on 4 vCPUs (AMD EPYC).", "Together these used 29 vCPU-minutes."]}}